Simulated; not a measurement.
{"formula": "MnGaB", "space_group": "Cmmm", "property": "phonon spectrum", "method": {"name": "harmonic phonons by finite displacements in r²SCAN", "program": "The DFT code for the forces and phonopy 4.13 for the interpolation, with our own scripts for the force constants and sums", "known_error": "In our tests on crystals that r²SCAN makes magnetic metals, the highest optical frequency at Γ, without any longitudinal shift, was typically 4% from the measured one and at worst 19% (12 crystals), but it gave a stable ferromagnet (hcp Co) a large imaginary mode in two programs."}, "notes": ["The force constants are from frozen waves at 24 distinct wavevectors, on a superlattice that is at least 11 Å across.", "The electrons are smeared by 0.15 eV, which weakens any anomaly that comes from the Fermi surface.", "The sums over the modes are given whether or not the crystal survives to each temperature, and leave out anharmonicity, thermal expansion, the electrons' part and the spins' part.", "The k-points can move a metal's low modes far: in our tests a denser mesh raised one by half in one metal, and made a large imaginary one real in another.", "An instability that the Fermi surface causes between the calculated wavevectors could be missed, as could a weak one to a uniform strain.", "The Debye temperature is that of a Debye spectrum with the same mean frequency, and can lie far from the usual one, which rests on the sound waves.", "The dispersion's lines are in the reciprocal axes of the conventional cell, and run from Γ up to the wave that doubles the primitive cell. A point with * is interpolated, which is least sure for the lowest branches, and can make a real mode imaginary.", "Wavevectors q are in the reciprocal axes of the conventional cell. After ≡ comes the shortest equivalent one.", "The remaining notes are on the crystal's structure and ground state.", "r²SCAN can give a metal moments that are too large, or that the real one lacks, and can choose the wrong order."], "caution": "The crystal's structure or ground state is in some doubt; see the notes after the results.", "structure": {"cell": {"a": 2.922, "b": 16.397, "c": 2.922}, "sites": [["Mn", "4i", 0, 0.1788, 0], ["Ga", "4j", 0, 0.4239, 0.5], ["B", "4j", 0, 0.2781, 0.5]], "relaxed_in": "r²SCAN", "starting_structure": "a calculated one from the Alexandria database"}, "values": {"has_imaginary_modes": false, "highest_frequency_cm-1": 914, "optical_frequencies_at_gamma_cm-1": [79, 81, 128, 132, 206, 225, 228, 234, 297, 431, 481, 542, 561, 627, 910], "frequencies_at_zone_boundary_cm-1": {"q = (1, 0, 0) ≡ (0, 1, 0)": [47, 47, 81, 82, 115, 122, 126, 126, 228, 233, 268, 271, 437, 481, 542, 561, 625, 910], "q = (1/2, 1/2, 0)": [96, 99, 122, 125, 135, 216, 233, 241, 244, 245, 272, 282, 471, 475, 546, 546, 826, 826], "q = (0, 0, 1/2)": [99, 103, 108, 123, 135, 182, 214, 220, 225, 235, 262, 275, 465, 484, 486, 582, 609, 909], "q = (1, 0, 1/2) ≡ (0, 1, 1/2)": [101, 102, 104, 119, 131, 185, 223, 225, 235, 236, 258, 264, 465, 482, 483, 590, 604, 909], "q = (1/2, 1/2, 1/2)": [117, 126, 129, 134, 144, 224, 234, 236, 237, 239, 240, 244, 443, 447, 594, 594, 827, 827]}, "dispersion_cm-1": {"(ζ, 0, 0)": {"ζ = 0": [0, 0, 0, 79, 81, 128, 132, 206, 225, 228, 234, 297, 431, 481, 542, 561, 627, 910], "ζ = 1/4": [84, 88, 92, 114, 119, 176, 186, 193, 249, 253, 258, 280, 450, 491, 543, 552, 684, 903], "ζ = 1/2": [96, 99, 123, 125, 135, 217, 231, 242, 244, 245, 273, 282, 470, 475, 545, 546, 826, 827], "ζ = 3/4": [85, 90, 92, 112, 122, 174, 176, 219, 224, 249, 276, 280, 454, 490, 543, 552, 681, 904], "ζ = 1": [47, 47, 81, 82, 115, 122, 126, 126, 228, 233, 268, 271, 437, 481, 542, 561, 625, 910]}, "(0, ζ, 0)": {"ζ = 0": [0, 0, 0, 79, 81, 128, 132, 206, 225, 228, 234, 297, 431, 481, 542, 561, 627, 910], "ζ = 1/4*": [18, 18, 31, 80, 81, 128, 132, 194, 228, 234, 234, 294, 432, 481, 542, 561, 627, 910], "ζ = 1/2": [33, 33, 61, 80, 81, 126, 130, 173, 228, 233, 247, 288, 434, 481, 542, 561, 626, 910], "ζ = 3/4*": [43, 44, 81, 81, 91, 123, 127, 148, 228, 233, 259, 279, 437, 481, 542, 561, 625, 910], "ζ = 1": [47, 47, 81, 82, 115, 122, 126, 126, 228, 233, 268, 271, 437, 481, 542, 561, 625, 910]}, "(0, 0, ζ)": {"ζ = 0": [0, 0, 0, 79, 81, 128, 132, 206, 225, 228, 234, 297, 431, 481, 542, 561, 627, 910], "ζ = 1/8*": [44, 59, 74, 86, 95, 141, 149, 192, 229, 231, 239, 288, 440, 477, 551, 551, 622, 912], "ζ = 1/4": [79, 90, 95, 114, 119, 176, 179, 180, 236, 242, 247, 268, 459, 471, 526, 568, 613, 914], "ζ = 3/8*": [98, 100, 101, 123, 131, 182, 198, 218, 225, 245, 256, 268, 466, 477, 498, 579, 609, 911], "ζ = 1/2": [99, 103, 108, 123, 135, 182, 214, 220, 225, 235, 262, 275, 465, 484, 486, 582, 609, 909]}}, "density_of_states": {"bin_width_cm-1": 50, "percent_of_modes": [0, 6, 22, 6, 21, 11, 0, 0, 1, 10, 3, 7, 3, 1, 1, 1, 1, 2, 3]}, "mean_frequency_cm-1": 323, "mean_frequency_by_element_cm-1": {"Mn": 237, "Ga": 141, "B": 590}, "debye_temperature_of_the_mean_frequency_K": 619, "widest_gap_cm-1": 134, "branch_groups": [{"branches": 12, "range_cm-1": [0, 297], "kinetic_energy_percent": {"Ga": 50, "Mn": 47}}, {"branches": 6, "range_cm-1": [431, 914], "kinetic_energy_percent": {"B": 95}}], "zero_point_energy_meV_per_atom": 60.0, "vibrational_free_energy_meV_per_atom": {"50 K": 60, "100 K": 58, "200 K": 47, "298 K": 27, "600 K": -70, "1000 K": -255}, "vibrational_entropy_J_per_K_mol_atoms": {"50 K": 1.5, "100 K": 6.2, "200 K": 15.5, "298 K": 22.8, "600 K": 38.1, "1000 K": 50.2}, "isochoric_heat_capacity_J_per_K_mol_atoms": {"50 K": 3.8, "100 K": 10.0, "200 K": 16.6, "298 K": 19.9, "600 K": 23.3, "1000 K": 24.3}, "isochoric_specific_heat_at_298_K_J_per_g_K": 0.44, "mean_on_site_force_constant_N_per_m": {"Mn": 204, "Ga": 95, "B": 242}, "rms_displacement_along_one_axis_at_298_K_Å": {"Mn": 0.062, "Ga": 0.087, "B": 0.069}, "rms_displacement_along_one_axis_at_0_K_Å": {"Mn": 0.038, "Ga": 0.044, "B": 0.055}, "rms_displacement_by_axis_at_298_K_Å": {"Mn": {"a": 0.061, "b": 0.064, "c": 0.061}, "Ga": {"a": 0.093, "b": 0.068, "c": 0.096}, "B": {"a": 0.059, "b": 0.078, "c": 0.069}}}, "ground_state": {"method": "r²SCAN", "program": "dft", "energy_above_hull_meV_per_atom": 86, "magnetic_order": "antiferromagnetic"}, "notes_on_the_results": {"notes": ["The zone's boundary is listed only where a wave doubles the cell. The softest mode there has 61% of its kinetic energy on Ga and 33% on Mn, and moves the atoms mostly along c. Ga moves furthest.", "The forces are those of its calculated antiferromagnetic order at 0 K.", "The remaining notes are on the crystal's structure and ground state.", "Against the structure on which the magnetic orders were first compared, the lowest one's relaxation strains the crystal by up to 2.1%."]}, "run_times": {"this_property": ["r²SCAN single point, 104 runs (spin-polarised): from 31 s (12 atoms, 576 k-points) to 16 min (48 atoms, 144 k-points) on 16 vCPUs, summing to 9.7 h.", "phonopy, phonon spectrum and thermal properties from given force constants (6 atoms): 2 s on 4 vCPUs (Intel Xeon).", "phonopy, phonon density of states from given force constants (6 atoms): 2 s on 4 vCPUs (Intel Xeon).", "phonopy, phonon dispersion from given force constants (6 atoms): 1 s on 4 vCPUs (Intel Xeon).", "Together these used 155 vCPU-hours."]}}